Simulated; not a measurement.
{"material": "amorphous Si₆₃N₃₇ at 2.482 g/cm³", "nominal_atomic_percent": {"N": 37.0, "Si": 63.0}, "how_its_cells_were_made": "Learned potentials (NEPs) cooled 6 melts of about 100 atoms (starting temperature 3300 to 3900 K) at 5.8 to 25 K/ps, at the stated density. Of several coolings of each, the amorphous one of lowest energy was annealed by the learned potential PET-MAD. The amorphous ones were 6 from NEP89. VASP, in r²SCAN+rVV10 without spin, then relaxed each glass's atoms at 0 K. Springs hindered gas molecules from forming while it was hot. The density is an input. So fast a quench leaves far more dangling bonds than a real film has, and the composition may really crystallise or unmix.", "cell": "Number 1 of 6. One cell's values scatter about the glass's.", "atoms_in_the_cell": {"N": 36, "Si": 62}, "structure": {"method": "A learned potential's quench, last relaxed in r²SCAN+rVV10 by our DFT code.", "cubic_cell_side_angstrom": 11.453, "positions_angstrom": {"N": [[4.19, 2.59, 1.35], [2.84, 8.74, 11.13], [10.67, 5.53, 10.09], [5.78, 4.36, 11.2], [0.0, 9.0, 0.2], [10.05, 11.01, 10.18], [9.85, 8.98, 2.83], [1.13, 10.45, 7.01], [8.55, 4.28, 0.64], [11.22, 4.25, 1.31], [8.65, 0.27, 1.06], [4.34, 10.76, 9.98], [4.16, 6.54, 0.64], [7.27, 2.08, 10.87], [9.86, 10.43, 7.39], [8.98, 3.19, 3.06], [8.01, 7.3, 9.73], [8.09, 4.46, 9.42], [11.42, 1.14, 8.15], [8.58, 1.25, 8.44], [1.26, 6.45, 0.3], [5.8, 8.74, 11.15], [9.93, 6.73, 0.99], [4.19, 1.84, 10.47], [5.28, 4.84, 2.46], [0.1, 0.1, 1.07], [2.99, 4.38, 10.79], [7.06, 6.61, 0.87], [8.59, 9.03, 0.32], [5.85, 1.04, 8.36], [3.01, 0.8, 7.93], [2.54, 4.65, 2.09], [1.41, 10.9, 9.94], [2.9, 11.37, 0.82], [7.26, 10.9, 10.18], [5.71, 0.18, 0.81]], "Si": [[10.91, 2.06, 6.66], [7.23, 1.05, 9.45], [10.15, 0.98, 1.69], [3.24, 2.58, 4.83], [4.21, 1.05, 0.63], [1.62, 11.38, 2.01], [3.94, 3.72, 2.63], [10.8, 1.04, 4.17], [1.09, 7.06, 4.41], [8.39, 5.77, 3.78], [3.68, 0.54, 6.25], [9.09, 5.91, 9.41], [9.5, 3.85, 4.62], [8.97, 8.03, 4.06], [6.58, 8.32, 4.58], [8.49, 5.83, 1.46], [9.95, 0.24, 8.58], [7.51, 7.6, 8.03], [4.3, 0.84, 9.11], [5.6, 5.64, 0.95], [8.65, 10.62, 11.15], [7.36, 7.93, 11.22], [2.86, 10.42, 10.79], [7.64, 1.02, 5.26], [10.03, 8.46, 1.14], [11.14, 5.68, 0.3], [2.45, 9.97, 5.96], [4.19, 6.75, 8.82], [0.04, 10.66, 11.01], [6.33, 4.64, 3.82], [9.2, 6.27, 7.09], [2.67, 4.93, 9.13], [1.02, 3.91, 2.51], [0.51, 4.16, 6.64], [5.94, 5.94, 7.49], [5.95, 0.23, 6.76], [9.75, 3.29, 1.47], [1.26, 8.0, 10.94], [7.15, 1.21, 1.0], [4.31, 7.81, 10.92], [2.71, 5.56, 0.62], [4.34, 3.37, 11.18], [1.41, 0.16, 8.28], [8.62, 2.31, 6.95], [7.75, 4.39, 7.69], [5.77, 10.45, 10.93], [2.83, 4.15, 6.69], [10.64, 7.64, 5.73], [6.93, 9.44, 6.66], [10.6, 10.09, 4.06], [5.37, 6.27, 5.24], [2.93, 7.96, 7.27], [3.01, 6.3, 5.64], [0.37, 5.52, 8.69], [7.39, 2.43, 3.24], [11.22, 9.35, 7.24], [1.44, 1.8, 3.42], [7.41, 3.8, 10.85], [8.93, 10.46, 5.87], [1.41, 9.44, 3.81], [0.92, 7.78, 8.58], [0.13, 4.91, 4.42]]}}, "density": {"method": "It's an input.", "g_per_cm3": 2.48}, "pressure": {"method": "The static pressure at that density, in r²SCAN+rVV10 by our DFT code.", "known_error": "It was within 1.5 GPa of VASP's in 19 films. It depends on the quench, and isn't a prediction of a deposited film's stress.", "gpa": -3.3}, "thermal_conductivity": {"method": "Calculated by the harmonic theory of Allen and Feldman, in r²SCAN+rVV10 without spin, by our plane-wave PAW DFT code. That relaxed the cell's atoms again at its volume, to 0.003 eV/Å, and found its force constants by perturbation theory, at 500 eV and the k-point (¼, ¼, ¼). They were interpolated to 4×4×4 wavevectors. The long-ranged forces of the Born charges are left out in this cell, where the filled and empty levels at that k-point, which may be a defect's, lie within 0.5 eV, and the levels there are smeared by 0.05 eV. A mode's diffusivity sums its couplings to the others by the heat flux, and we gave that sum's delta function a Gaussian's standard deviation of 1.4 meV, which is four spacings of the lower half of the modes. The modes have Bose–Einstein statistics, and the structure is frozen at every temperature. Anharmonicity, the long free paths of sound waves, any electrons' heat and a film's interfaces are left out.", "known_error": "It failed its check, and can read far too low. For 17 films of silicon nitride, silicon and carbon at room temperature, it gave a median 0.7 of the measured value, and 0.4 to 1.0 for eight in ten. It told them apart no better than one constant does. Hydrogenated silicon came out at a third of the measured value, and a bulk diamond-like carbon at under a tenth. Three carbon films read 0.8 to 1.5 at room temperature, and 0.4 to 0.9 at 100 K.", "cautions": ["Some of these results are doubtful; see the notes after them."], "at_300_k_w_per_m_k": 0.89, "along_x_y_and_z_at_300_k_w_per_m_k": [1.14, 0.913, 0.614], "by_temperature_w_per_m_k": {"100 K": 0.413, "150 K": 0.609, "200 K": 0.741, "250 K": 0.829, "300 K": 0.89, "400 K": 0.966, "500 K": 1.01, "600 K": 1.03}, "notes_on_the_results": {"cautions": ["In this cell, halving or doubling the Gaussian changes the value at 100 K by 14%."]}}, "run_times": ["r²SCAN+rVV10 relaxation, perturbation theory and Allen–Feldman sums in our DFT code (98 atoms): 593 s on 16 vCPUs (AMD EPYC)."]}